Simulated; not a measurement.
{"formula": "Y2PdZn2", "space_group": "C2/m", "property": "orbital make-up of the electronic states", "method": {"name": "r²SCAN, with Löwdin's projections of the states", "program": "our DFT code", "known_error": "In our tests on 61 crystals, our DFT code and VASP agreed within 0.05 eV on a centre and 1 point on a share nine times in ten, but another choice of orbitals often changes a share by 10 to 60% of itself, and typically moves a centre by 0.1 eV, or by 0.3 for an early metal's d and 0.7 for a metal's p."}, "notes": ["Our DFT code projects the states on free atoms' orbitals, made orthogonal by Löwdin's method, and our own script averages over energy, so counts and shares are approximate.", "A shell's centre is the mean energy of the middle 80% of its filled states, over all its element's atoms, and its marks are the means around their 10% and 90% points. Its count includes its share of the bonds, so a formally empty shell has one too.", "In our tests against measurement (in arXiv:1505.05245 and arXiv:2007.11150), r²SCAN put the d states of Zn and Cd 1.6 to 3.2 eV too high.", "Energies are from the Fermi level, and states are counted down to −12 eV, or −17 for Y 4d and Zn 3d. A shell may have gaps between its marks, so its centre is a mean and needn't be a level. Weight in a distant band can pull a mark far out, and the centre too.", "Densities of states are of both spins, and are converged to about 5%, except beside narrow peaks and in dips. Those at the Fermi level are averaged over about 0.1 eV, so beside a steep edge they take in its tail.", "The rest of the states lies in shells that aren't named, such as most elements' outer s, or in no orbital, as between the atoms. Most metals' empty p shells aren't projected on, so their neighbours' counts and shares take in part of that weight.", "The d shell of Y is wide enough to take in part of the neighbours' states, so its weight in the filled states and at the Fermi level can be too high."], "values": {"filled_shells": {"Y 4d": {"electrons_per_atom": 2.3, "centre_eV": -1.82, "lower_mark_eV": -5.1, "upper_mark_eV": -0.2}, "Pd 4d": {"electrons_per_atom": 9.4, "centre_eV": -3.39, "lower_mark_eV": -4.5, "upper_mark_eV": -2.5}, "Zn 3d": {"electrons_per_atom": 9.9, "centre_eV": -7.32, "lower_mark_eV": -7.6, "upper_mark_eV": -7.1}}, "states_at_the_fermi_level_per_eV_per_atom": 0.62, "mean_states_per_eV_per_atom_in_ranges_from_the_fermi_level": {"−1.5 to 0 eV": 0.56, "−0.3 to 0 eV": 0.74, "0 to 0.3 eV": 0.64, "0 to 1.5 eV": 0.78}, "shares_at_the_fermi_level_percent": {"Y 4d": 63, "Pd 4d": 4, "Zn 3d": 1, "the rest": 32}, "states_at_the_fermi_level_per_eV_per_atom_of_its_element": {"Y 4d": 0.99, "Pd 4d": 0.13, "Zn 3d": 0.01}}, "structure": {"cell": {"a": 10.038, "b": 4.387, "c": 10.539, "beta": 114.27}, "sites": [["Y", "4i", 0.0118, 0, 0.3352], ["Y", "4i", 0.1951, 0, 0.1148], ["Pd", "4i", 0.2776, 0, 0.6619], ["Zn", "4i", 0.3556, 0, 0.4416], ["Zn", "4i", 0.4857, 0, 0.1124]], "relaxed_in": "r²SCAN", "starting_structure": "a calculated one from the Alexandria database"}, "ground_state": {"method": "r²SCAN", "program": "our DFT code", "energy_above_hull_meV_per_atom": 61, "magnetic_order": "none"}, "notes_on_the_results": {"notes": ["Within 1.5 eV of the Fermi level the density of states, per eV and atom and averaged over about 0.1 eV, is highest (1.01) at +0.90 eV. Within 1.5 eV of the Fermi level it is lowest (0.42) at −1.25 eV."]}, "run_times": {"this_property": ["Our DFT code, r²SCAN single point with density of states (10 atoms, 9×9×9 k-mesh, 17×17×17 k-mesh for the density of states): 2.0 min on 16 vCPUs (AMD EPYC)."]}}